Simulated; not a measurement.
{"material": "amorphous SiO₂/largely crystalline HfO₂ with an oxide layer of 75% Sr and 25% Nb", "family": "dipole layers between amorphous silica and largely crystalline hafnia", "design": {"dopant": "Nb", "codopant": "Sr", "share": 75}, "added_cations_1e14_per_cm2": {"Nb": 1.81, "Sr": 5.44}, "method": "Learned potentials made this structure. NEP89 quenched the two films, and PET-MAD relaxed them, and then, with every mass set to 25 u, melted the middle of the stack at 5000 K, held it at 3200 K for 4.5 ps, cooled it to 1400 K in 9 ps and then to 100 K, and relaxed it. r²SCAN at 500 eV (PAW, Γ point, dipole correction) then relaxed it for up to 12 steps, towards 0.12 eV/Å. Atoms tagged 0 stayed where the potentials put them, and those tagged 2 moved as one body. The undoped stacks' and crystalline oxides' values were calculated beforehand in the DFT code, with the same PAW files. A threshold shift is the vacuum step of a blank, which is the same stack with a layer of HfO₂, less this stack's.", "check_against_measurements": "This method missed its check: for six elements, differences between mean shifts were 0.32 V off, where 0.25 was allowed and predicting no change gives 0.44. That supports a large change's direction, and not its size. The other quantities are unchecked. No measured shift was compared for Nb. Measured with Sr alone, in other stacks: the most negative of five caps of unknown dose (Kirsch et al., Applied Physics Letters, 2008), whose shifts were 0.25 to 0.6 V in size (Sivasubramani et al., VLSI Symposium 2007).", "limits": "There is no silicon channel, gate metal or fixed charge, and the layer was put at the interface by hand. The potentials have no explicit long-range electrostatics. PET-MAD's energies favour large dipoles more than r²SCAN's do, so it probably exaggerates differences between layers. The slab's free faces can set its gap. The melt's height is fixed by an assumed volume for each oxide, which the added thickness mostly repeats.", "note": "This is one small glass. Its step scatters from glass to glass by 0.6 to 1.2 V, depending on the layer, so only the mean of many is a prediction. A state's shares are as the DFT code divides it among the atoms, and another division would give other shares.", "zero_of_the_shifts": "The blank only adds HfO₂ to HfO₂, which should shift nothing, yet its vacuum step lies 0.26 ± 0.05 V from that of the stack with no layer, for an unknown cause. So the zero of these shifts is unsure by about that much, and those from the blank were mostly more negative than the measured ones.", "threshold_shift_of_all_cells_V": {"mean": -0.974, "standard_error": 0.083, "cells": 128, "mean_from_the_stack_with_no_layer": -0.709}, "r2SCAN": {"vacuum_step_hafnia_less_silica_eV": -1.171, "slab_gap_eV": 3.816, "highest_filled_state_shares": {"O": 0.93, "Si": 0.01, "Hf": 0.04, "Sr": 0.02, "Nb": 0.0}, "lowest_empty_state_shares": {"O": 0.32, "Si": 0.01, "Hf": 0.05, "Sr": 0.01, "Nb": 0.62}, "threshold_shift_V": -0.509, "largest_force_left_eV_per_angstrom": 0.134, "dopants": {"Nb": {"effective_coordination_number": 4.11, "oxygen_bond_angstrom": 1.887, "share_of_its_oxygens_on_Si": 0.22, "share_of_its_oxygens_on_Hf": 0.44}, "Sr": {"effective_coordination_number": 5.33, "oxygen_bond_angstrom": 2.536, "share_of_its_oxygens_on_Si": 0.43, "share_of_its_oxygens_on_Hf": 0.43}}, "Si_O_Si_bridges": 43, "oxygens_on_one_Si": 9, "O_O_bonds": 0}, "structure_from_the_learned_potentials": {"cell_angstrom": [10.5, 10.5, 30.0], "elements": "O O Si O O Si O Si Si O O O Si O O O O O O O O O O Si O O O O O Si Si O Si Si O O O O Si O O O O Si Si O Si Si Si O O Si Si O Si O O O Si O O O Si O Si O O Si O O O Si O O Hf O O O Hf O Hf O O O O O O Hf O O Hf O O O O O Hf O Hf O Hf O Hf O Hf Hf O Hf Hf Hf O Hf O O Hf O O Hf O Hf O Hf O O O O O O O O Hf Hf O Hf O O O O Hf O Hf O O O O O O O Sr O O Sr O Nb Sr Nb Sr O Sr Sr O O O", "tags": "1011100100000111101111000110011001011110001000101000001011010010000110101212212112111221121111211222112222122221212121221122122111121112222112121111111111111111111", "positions_angstrom": [[7.008, 7.879, 11.818], [4.267, 9.809, 9.1], [1.703, 1.95, 11.36], [0.353, 2.638, 11.197], [2.166, 0.552, 15.026], [1.011, 0.326, 7.053], [6.202, 9.382, 7.18], [9.343, 10.052, 12.912], [4.406, 6.244, 7.522], [1.91, 1.123, 5.952], [3.037, 5.492, 7.912], [6.726, 3.792, 5.492], [10.164, 8.204, 6.94], [1.063, 6.388, 10.302], [8.391, 0.745, 13.443], [0.375, 0.153, 12.944], [8.261, 3.715, 11.896], [7.624, 4.59, 7.91], [2.334, 8.883, 10.634], [6.107, 10.13, 13.249], [2.303, 1.898, 12.863], [2.582, 1.013, 10.427], [8.337, 10.475, 8.17], [10.288, 6.881, 9.482], [7.386, 8.302, 9.219], [2.22, 4.056, 9.724], [8.914, 9.567, 11.387], [5.408, 3.419, 7.774], [9.9, 5.67, 8.476], [3.277, 7.835, 11.491], [5.861, 8.58, 12.77], [10.489, 1.35, 7.758], [3.357, 1.663, 6.478], [2.291, 5.407, 10.633], [8.288, 2.269, 6.839], [2.14, 4.818, 12.128], [3.548, 6.451, 10.619], [3.998, 4.993, 14.018], [8.102, 8.294, 10.721], [9.252, 4.658, 5.988], [2.946, 2.609, 7.759], [0.332, 9.541, 6.327], [4.597, 8.688, 11.756], [2.288, 4.052, 8.088], [7.985, 3.82, 6.52], [8.599, 2.178, 9.474], [7.692, 2.754, 10.762], [4.647, 9.438, 7.559], [2.759, 10.096, 9.633], [0.233, 6.815, 6.305], [1.908, 10.267, 8.277], [6.268, 4.406, 8.763], [8.918, 1.454, 8.077], [4.84, 5.424, 6.156], [1.224, 1.16, 13.918], [10.433, 8.205, 8.554], [2.712, 7.261, 12.901], [6.449, 3.716, 10.174], [7.622, 9.087, 7.834], [9.174, 7.084, 10.625], [4.16, 0.255, 6.706], [5.475, 5.844, 8.73], [6.838, 1.118, 13.016], [4.175, 7.852, 7.312], [10.364, 5.351, 6.944], [8.543, 8.26, 6.781], [1.026, 4.237, 7.086], [2.653, 5.685, 13.497], [5.714, 7.616, 14.008], [4.233, 2.712, 5.562], [6.934, 1.451, 11.414], [5.255, 3.833, 6.177], [0.431, 5.95, 18.881], [6.71, 0.733, 24.448], [6.94, 2.6, 20.361], [6.713, 4.232, 24.457], [1.458, 0.731, 24.448], [8.149, 7.702, 20.522], [2.754, 9.473, 24.079], [4.514, 0.696, 16.914], [7.004, 6.019, 20.298], [9.48, 2.48, 22.688], [5.964, 0.709, 20.638], [0.572, 2.592, 18.768], [3.26, 2.52, 18.866], [9.151, 7.732, 24.5], [6.758, 5.979, 22.496], [4.348, 4.226, 19.296], [5.671, 9.238, 18.696], [6.754, 9.482, 22.49], [1.754, 5.941, 20.408], [0.53, 9.357, 18.864], [2.867, 7.694, 20.446], [8.458, 5.987, 18.756], [6.759, 2.489, 22.494], [0.341, 4.221, 20.814], [9.605, 4.265, 19.134], [1.506, 5.977, 22.496], [2.756, 2.476, 24.082], [6.71, 7.734, 24.449], [6.848, 9.3, 20.307], [8.481, 9.734, 19.129], [8.006, 9.479, 24.074], [4.226, 9.475, 22.688], [0.092, 0.73, 22.974], [8.007, 2.478, 24.078], [5.731, 2.689, 18.81], [8.007, 5.979, 24.081], [2.755, 5.974, 24.083], [0.092, 7.729, 22.975], [3.9, 7.726, 24.506], [4.435, 0.787, 18.829], [3.904, 4.225, 24.508], [2.916, 4.206, 20.766], [5.34, 7.727, 22.978], [0.324, 7.67, 20.815], [4.229, 5.977, 22.695], [9.871, 0.672, 18.946], [1.458, 7.726, 24.451], [0.095, 4.23, 22.978], [0.355, 0.747, 20.758], [1.873, 9.509, 20.396], [9.151, 0.727, 24.499], [9.478, 9.481, 22.682], [7.617, 8.031, 16.327], [3.899, 0.721, 24.501], [1.509, 2.486, 22.495], [5.608, 7.703, 20.829], [8.111, 4.288, 20.552], [2.955, 0.759, 20.657], [4.231, 7.653, 18.869], [5.346, 4.229, 22.982], [3.077, 5.754, 18.792], [1.856, 2.459, 20.39], [5.617, 4.245, 20.88], [4.231, 2.479, 22.694], [1.505, 9.477, 22.492], [9.154, 4.228, 24.502], [5.34, 0.727, 22.976], [8.548, 2.188, 19.232], [9.658, 7.69, 19.096], [1.462, 4.229, 24.456], [5.579, 5.947, 18.862], [9.479, 5.979, 22.692], [2.144, 3.365, 16.486], [8.617, 5.91, 14.519], [3.626, 7.743, 16.998], [9.33, 8.802, 13.957], [5.514, 9.074, 16.011], [3.167, 9.627, 18.819], [10.343, 7.61, 16.751], [1.814, 9.458, 16.73], [6.115, 2.246, 13.872], [9.008, 7.502, 15.369], [1.79, 5.889, 16.726], [0.499, 2.636, 16.561], [4.033, 2.343, 15.113], [10.489, 0.816, 17.025], [6.417, 5.177, 13.346], [10.198, 4.312, 13.061], [1.363, 5.639, 14.435], [9.86, 4.007, 17.001], [0.275, 2.332, 14.588]]}, "structure_after_r2SCAN": {"cell_angstrom": [10.5, 10.5, 30.0], "elements": "O O Si O O Si O Si Si O O O Si O O O O O O O O O O Si O O O O O Si Si O Si Si O O O O Si O O O O Si Si O Si Si Si O O Si Si O Si O O O Si O O O Si O Si O O Si O O O Si O O Hf O O O Hf O Hf O O O O O O Hf O O Hf O O O O O Hf O Hf O Hf O Hf O Hf Hf O Hf Hf Hf O Hf O O Hf O O Hf O Hf O Hf O O O O O O O O Hf Hf O Hf O O O O Hf O Hf O O O O O O O Sr O O Sr O Nb Sr Nb Sr O Sr Sr O O O", "tags": "1011100100000111101111000110011001011110001000101000001011010010000110101212212112111221121111211222112222122221212121221122122111121112222112121111111111111111111", "positions_angstrom": [[6.981, 7.84, 11.76], [4.267, 9.809, 9.1], [1.723, 1.771, 11.423], [0.394, 2.494, 11.265], [2.359, 0.03, 14.879], [1.011, 0.326, 7.053], [6.202, 9.382, 7.18], [9.517, 9.761, 12.846], [4.406, 6.244, 7.522], [1.91, 1.123, 5.952], [3.037, 5.492, 7.912], [6.726, 3.792, 5.492], [10.164, 8.204, 6.94], [1.086, 6.439, 10.27], [8.534, 0.427, 13.42], [0.54, -0.096, 12.766], [8.237, 3.642, 11.925], [7.624, 4.59, 7.91], [2.321, 8.851, 10.577], [6.147, 10.009, 13.253], [2.413, 1.674, 12.879], [2.638, 0.984, 10.405], [8.337, 10.475, 8.17], [10.288, 6.881, 9.482], [7.386, 8.302, 9.219], [2.182, 4.068, 9.726], [8.998, 9.431, 11.319], [5.408, 3.419, 7.774], [9.9, 5.67, 8.476], [3.202, 7.817, 11.497], [5.846, 8.472, 12.746], [10.489, 1.35, 7.758], [3.357, 1.663, 6.478], [2.214, 5.383, 10.679], [8.288, 2.269, 6.839], [1.938, 4.858, 12.186], [3.516, 6.38, 10.734], [3.6, 5.208, 14.241], [8.102, 8.215, 10.692], [9.252, 4.658, 5.988], [2.946, 2.609, 7.759], [0.332, 9.541, 6.327], [4.534, 8.635, 11.81], [2.288, 4.052, 8.088], [7.985, 3.82, 6.52], [8.599, 2.178, 9.474], [7.688, 2.699, 10.766], [4.647, 9.438, 7.559], [2.763, 10.071, 9.614], [0.233, 6.815, 6.305], [1.908, 10.267, 8.277], [6.268, 4.406, 8.763], [8.918, 1.454, 8.077], [4.84, 5.424, 6.156], [1.402, 0.762, 13.861], [10.433, 8.205, 8.554], [2.476, 7.363, 12.87], [6.452, 3.665, 10.159], [7.622, 9.087, 7.834], [9.125, 6.973, 10.582], [4.16, 0.255, 6.706], [5.475, 5.844, 8.73], [7.009, 0.929, 13.02], [4.175, 7.852, 7.312], [10.364, 5.351, 6.944], [8.543, 8.26, 6.781], [1.026, 4.237, 7.086], [2.337, 5.834, 13.509], [5.735, 7.422, 13.921], [4.233, 2.712, 5.562], [7.025, 1.345, 11.429], [5.255, 3.833, 6.177], [0.867, 5.237, 18.763], [7.177, 0.016, 24.335], [7.368, 1.895, 20.246], [7.18, 3.516, 24.345], [1.925, 0.014, 24.335], [8.592, 7.01, 20.357], [3.221, 8.757, 23.966], [4.747, -0.057, 16.869], [7.45, 5.325, 20.178], [9.947, 1.764, 22.576], [6.371, 0.008, 20.548], [1.006, 1.915, 18.662], [3.67, 1.829, 18.746], [9.618, 7.016, 24.387], [7.225, 5.263, 22.383], [4.778, 3.527, 19.186], [6.116, 8.545, 18.604], [7.222, 8.766, 22.378], [2.19, 5.237, 20.287], [0.98, 8.691, 18.756], [3.316, 6.966, 20.366], [8.883, 5.273, 18.645], [7.226, 1.772, 22.381], [0.794, 3.508, 20.711], [10.018, 3.571, 19.056], [1.973, 5.26, 22.383], [3.224, 1.76, 23.969], [7.177, 7.017, 24.336], [7.3, 8.596, 20.207], [8.894, 9.096, 19.045], [8.473, 8.763, 23.962], [4.693, 8.759, 22.576], [0.559, 0.014, 22.862], [8.474, 1.762, 23.966], [6.152, 1.962, 18.693], [8.474, 5.263, 23.968], [3.222, 5.258, 23.971], [0.559, 7.013, 22.862], [4.367, 7.01, 24.393], [4.822, 0.083, 18.82], [4.372, 3.508, 24.395], [3.368, 3.509, 20.656], [5.808, 7.01, 22.865], [0.788, 6.977, 20.685], [4.696, 5.26, 22.582], [10.299, -0.034, 18.846], [1.925, 7.01, 24.338], [0.562, 3.513, 22.866], [0.804, 0.054, 20.655], [2.288, 8.776, 20.298], [9.618, 0.01, 24.386], [9.945, 8.764, 22.57], [8.22, 7.7, 16.136], [4.366, 0.005, 24.389], [1.976, 1.77, 22.382], [6.057, 6.99, 20.715], [8.537, 3.589, 20.46], [3.399, 0.068, 20.531], [4.669, 6.942, 18.793], [5.813, 3.512, 22.869], [3.508, 5.053, 18.661], [2.286, 1.773, 20.287], [6.055, 3.527, 20.76], [4.698, 1.763, 22.582], [1.972, 8.761, 22.379], [9.621, 3.511, 24.389], [5.807, 0.01, 22.863], [8.994, 1.502, 19.156], [10.124, 6.97, 18.908], [1.929, 3.513, 24.344], [6.021, 5.233, 18.741], [9.946, 5.263, 22.579], [2.506, 2.768, 16.306], [8.694, 5.569, 14.437], [4.092, 7.081, 16.924], [9.642, 8.456, 13.795], [5.996, 8.482, 16.061], [3.615, 8.887, 18.776], [10.706, 7.017, 16.78], [2.315, 8.871, 16.639], [6.367, 2.072, 13.927], [9.546, 7.027, 15.178], [2.314, 5.278, 16.511], [0.871, 1.996, 16.549], [4.343, 1.53, 15.151], [10.886, 0.152, 16.926], [6.461, 5.017, 13.438], [10.161, 3.88, 13.224], [0.99, 5.86, 14.414], [10.186, 3.329, 16.937], [0.419, 1.833, 14.602]]}, "run_times": ["melt and quench of 2 cells with the learned potential PET-MAD, 64 runs (163 atoms): 3,030 to 8,620 s each on 4 vCPUs (AMD EPYC, Intel Xeon).", "r²SCAN relaxation, 128 runs (163 atoms): 146 to 1,236 s each on 16 vCPUs (AMD EPYC, Intel Xeon).", "HSE06 single point, 4 runs (163 atoms): 432 to 804 s each on 16 vCPUs (AMD EPYC)."]}